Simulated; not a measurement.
{"series": "A film of a tetragonal (P4mm) perovskite-type crystal (001), 13 cation planes thick, ending in AO, at the polar bulk's lattice, between Pt(001) electrodes", "what_changes": "the film", "about": "These values are gathered from the members' own records, and the series may have further members that aren't given here. A pair of members is compared in the methods that have both. The methods disagree on it if two put it in opposite orders, each by more than any stated margin, and it's otherwise too close to tell if one is within that margin. Signs are counted likewise. A percentage is null where the mean size is within the margin. Agreement between methods doesn't show that they're right.", "quantities": [{"quantity": "the electron barrier at the top electrode, with the polarisation pointing towards it, with HSE06's band edges, in eV", "methods_and_checks": ["Each is a shorted, periodic stack at 0 K, relaxed in r²SCAN+rVV10 in VASP from one domain, with interfaces that the learned potential PET-MAD proposed. The other methods are single points on that structure. The electrodes are strained onto the film, by amounts and in cells that can differ between members. An alloy is one ordered arrangement. A stack with an electrode of pure Fe, Co or Ni has collinear spin, and any other has no spin, even if it's magnetic. A barrier is the distance from the Fermi level to the film's band edge, extrapolated to its outermost cations along the straight line of the electrostatic potential at its middle's atoms, whose slope is the field. In a polar (001) fluorite that line is fitted with a tail from each face, which falls to 31% a plane, so its field is the one that the middle would have without the faces' distortions. The values with HSE06's edges are r²SCAN+rVV10's, moved by HSE06's shift of the edge in the film's bulk, so for one bulk their changes are r²SCAN+rVV10's own. These ideal interfaces miss our marks against measured ones, which are rough, oxidised and full of defects. Our 52 barriers with HSE06's edges are a mean of 0.6 eV (28%) off, counting three that we couldn't calculate as wholly wrong, and their changes between electrodes 0.47 eV (94%), with 71% of signs right. In GaN the Fermi level always came out too near the valence band, by up to 1.2 eV. In our own tests, HSE06 in the whole stack differed from its edges alone by a mean of 0.15 eV, and by up to 0.7 (25%). An electrode twice as thick moved two stacks' barriers by up to 0.07 eV (3%), and Quantum ESPRESSO matched VASP's PBEsol barriers to a mean of 0.01 eV (under 1%). Faces of nearly the same energy can have very different barriers, and the search can miss a lower one. Between HfO₂, Hf₀.₅Zr₀.₅O₂ and ZrO₂ on one electrode, beyond the usual shift between those films, 30% of the barriers differed by over 0.25 eV (14% of their mean), and the worst by 2.5 eV, which can reverse the change on switching. So such a difference may come from the face that was found, and not from the film or electrode."], "members": [{"member": "BaTiO₃", "note": "Its cell has 16 Å², with an electrode strained by up to 1%.", "HSE06's edges on r²SCAN+rVV10's line-up": 1.41}, {"member": "PbTiO₃", "note": "Its cell has 15 Å², with an electrode strained by up to 1%.", "HSE06's edges on r²SCAN+rVV10's line-up": 1.44}]}, {"quantity": "the electron barrier at the top electrode, with the polarisation pointing towards it, in eV", "methods_and_checks": ["Each is a shorted, periodic stack at 0 K, relaxed in r²SCAN+rVV10 in VASP from one domain, with interfaces that the learned potential PET-MAD proposed. The other methods are single points on that structure. The electrodes are strained onto the film, by amounts and in cells that can differ between members. An alloy is one ordered arrangement. A stack with an electrode of pure Fe, Co or Ni has collinear spin, and any other has no spin, even if it's magnetic. A barrier is the distance from the Fermi level to the film's band edge, extrapolated to its outermost cations along the straight line of the electrostatic potential at its middle's atoms, whose slope is the field. In a polar (001) fluorite that line is fitted with a tail from each face, which falls to 31% a plane, so its field is the one that the middle would have without the faces' distortions. These ideal interfaces miss our marks against measured ones, which are rough, oxidised and full of defects. Our 52 barriers with HSE06's edges are a mean of 0.6 eV (28%) off, counting three that we couldn't calculate as wholly wrong, and their changes between electrodes 0.47 eV (94%), with 71% of signs right. In GaN the Fermi level always came out too near the valence band, by up to 1.2 eV. In our own tests, HSE06 in the whole stack differed from its edges alone by a mean of 0.15 eV, and by up to 0.7 (25%). An electrode twice as thick moved two stacks' barriers by up to 0.07 eV (3%), and Quantum ESPRESSO matched VASP's PBEsol barriers to a mean of 0.01 eV (under 1%). Faces of nearly the same energy can have very different barriers, and the search can miss a lower one. Between HfO₂, Hf₀.₅Zr₀.₅O₂ and ZrO₂ on one electrode, beyond the usual shift between those films, 30% of the barriers differed by over 0.25 eV (14% of their mean), and the worst by 2.5 eV, which can reverse the change on switching. So such a difference may come from the face that was found, and not from the film or electrode."], "members": [{"member": "BaTiO₃", "note": "Its cell has 16 Å², with an electrode strained by up to 1%.", "r²SCAN+rVV10": 1.02, "PBEsol": 0.84, "LDA": 0.75, "RPBE": 0.87, "TASK": 1.23}, {"member": "PbTiO₃", "note": "Its cell has 15 Å², with an electrode strained by up to 1%.", "r²SCAN+rVV10": 0.92, "PBEsol": 0.74, "LDA": 0.67, "RPBE": 0.75, "TASK": 1.11}], "agreement": {"margin": 0.05, "all methods": {"on_each_member's_sign": {"agree": 2, "disagree": 0}, "on_each_pair's_order": {"agree": 1, "disagree": 0}}, "PBEsol against r²SCAN+rVV10": {"on_each_member's_sign": {"agree": 2, "disagree": 0}, "on_each_pair's_order": {"agree": 1, "disagree": 0}, "mean_difference": -0.18, "mean_absolute_difference_as_percent_of_the_mean_size": 18.6, "mean_absolute_difference_in_changes_between_members_as_percent_of_their_mean_size": 0.0}, "LDA against r²SCAN+rVV10": {"on_each_member's_sign": {"agree": 2, "disagree": 0}, "on_each_pair's_order": {"agree": 1, "disagree": 0}, "mean_difference": -0.26, "mean_absolute_difference_as_percent_of_the_mean_size": 26.8, "mean_absolute_difference_in_changes_between_members_as_percent_of_their_mean_size": 20.0}, "RPBE against r²SCAN+rVV10": {"on_each_member's_sign": {"agree": 2, "disagree": 0}, "on_each_pair's_order": {"agree": 1, "disagree": 0}, "mean_difference": -0.16, "mean_absolute_difference_as_percent_of_the_mean_size": 16.5, "mean_absolute_difference_in_changes_between_members_as_percent_of_their_mean_size": 20.0}, "TASK against r²SCAN+rVV10": {"on_each_member's_sign": {"agree": 2, "disagree": 0}, "on_each_pair's_order": {"agree": 1, "disagree": 0}, "mean_difference": 0.2, "mean_absolute_difference_as_percent_of_the_mean_size": 20.6, "mean_absolute_difference_in_changes_between_members_as_percent_of_their_mean_size": 20.0}}}, {"quantity": "the electron barrier at the top electrode, with the polarisation pointing away from it, with HSE06's band edges, in eV", "methods_and_checks": ["Each is a shorted, periodic stack at 0 K, relaxed in r²SCAN+rVV10 in VASP from one domain, with interfaces that the learned potential PET-MAD proposed. The other methods are single points on that structure. The electrodes are strained onto the film, by amounts and in cells that can differ between members. An alloy is one ordered arrangement. A stack with an electrode of pure Fe, Co or Ni has collinear spin, and any other has no spin, even if it's magnetic. A barrier is the distance from the Fermi level to the film's band edge, extrapolated to its outermost cations along the straight line of the electrostatic potential at its middle's atoms, whose slope is the field. In a polar (001) fluorite that line is fitted with a tail from each face, which falls to 31% a plane, so its field is the one that the middle would have without the faces' distortions. The values with HSE06's edges are r²SCAN+rVV10's, moved by HSE06's shift of the edge in the film's bulk, so for one bulk their changes are r²SCAN+rVV10's own. These ideal interfaces miss our marks against measured ones, which are rough, oxidised and full of defects. Our 52 barriers with HSE06's edges are a mean of 0.6 eV (28%) off, counting three that we couldn't calculate as wholly wrong, and their changes between electrodes 0.47 eV (94%), with 71% of signs right. In GaN the Fermi level always came out too near the valence band, by up to 1.2 eV. In our own tests, HSE06 in the whole stack differed from its edges alone by a mean of 0.15 eV, and by up to 0.7 (25%). An electrode twice as thick moved two stacks' barriers by up to 0.07 eV (3%), and Quantum ESPRESSO matched VASP's PBEsol barriers to a mean of 0.01 eV (under 1%). Faces of nearly the same energy can have very different barriers, and the search can miss a lower one. Between HfO₂, Hf₀.₅Zr₀.₅O₂ and ZrO₂ on one electrode, beyond the usual shift between those films, 30% of the barriers differed by over 0.25 eV (14% of their mean), and the worst by 2.5 eV, which can reverse the change on switching. So such a difference may come from the face that was found, and not from the film or electrode."], "members": [{"member": "BaTiO₃", "note": "Its cell has 16 Å², with an electrode strained by up to 1%.", "HSE06's edges on r²SCAN+rVV10's line-up": 0.98}, {"member": "PbTiO₃", "note": "Its cell has 15 Å², with an electrode strained by up to 1%.", "HSE06's edges on r²SCAN+rVV10's line-up": 1.79}]}, {"quantity": "the electron barrier at the top electrode, with the polarisation pointing away from it, in eV", "methods_and_checks": ["Each is a shorted, periodic stack at 0 K, relaxed in r²SCAN+rVV10 in VASP from one domain, with interfaces that the learned potential PET-MAD proposed. The other methods are single points on that structure. The electrodes are strained onto the film, by amounts and in cells that can differ between members. An alloy is one ordered arrangement. A stack with an electrode of pure Fe, Co or Ni has collinear spin, and any other has no spin, even if it's magnetic. A barrier is the distance from the Fermi level to the film's band edge, extrapolated to its outermost cations along the straight line of the electrostatic potential at its middle's atoms, whose slope is the field. In a polar (001) fluorite that line is fitted with a tail from each face, which falls to 31% a plane, so its field is the one that the middle would have without the faces' distortions. These ideal interfaces miss our marks against measured ones, which are rough, oxidised and full of defects. Our 52 barriers with HSE06's edges are a mean of 0.6 eV (28%) off, counting three that we couldn't calculate as wholly wrong, and their changes between electrodes 0.47 eV (94%), with 71% of signs right. In GaN the Fermi level always came out too near the valence band, by up to 1.2 eV. In our own tests, HSE06 in the whole stack differed from its edges alone by a mean of 0.15 eV, and by up to 0.7 (25%). An electrode twice as thick moved two stacks' barriers by up to 0.07 eV (3%), and Quantum ESPRESSO matched VASP's PBEsol barriers to a mean of 0.01 eV (under 1%). Faces of nearly the same energy can have very different barriers, and the search can miss a lower one. Between HfO₂, Hf₀.₅Zr₀.₅O₂ and ZrO₂ on one electrode, beyond the usual shift between those films, 30% of the barriers differed by over 0.25 eV (14% of their mean), and the worst by 2.5 eV, which can reverse the change on switching. So such a difference may come from the face that was found, and not from the film or electrode."], "members": [{"member": "BaTiO₃", "note": "Its cell has 16 Å², with an electrode strained by up to 1%.", "r²SCAN+rVV10": 0.59, "PBEsol": 0.46, "LDA": 0.42, "RPBE": 0.5, "TASK": 0.76}, {"member": "PbTiO₃", "note": "Its cell has 15 Å², with an electrode strained by up to 1%.", "r²SCAN+rVV10": 1.27, "PBEsol": 1.06, "LDA": 1.01, "RPBE": 1.1, "TASK": 1.56}], "agreement": {"margin": 0.05, "all methods": {"on_each_member's_sign": {"agree": 2, "disagree": 0}, "on_each_pair's_order": {"agree": 1, "disagree": 0}}, "PBEsol against r²SCAN+rVV10": {"on_each_member's_sign": {"agree": 2, "disagree": 0}, "on_each_pair's_order": {"agree": 1, "disagree": 0}, "mean_difference": -0.17, "mean_absolute_difference_as_percent_of_the_mean_size": 18.3, "mean_absolute_difference_in_changes_between_members_as_percent_of_their_mean_size": 11.8}, "LDA against r²SCAN+rVV10": {"on_each_member's_sign": {"agree": 2, "disagree": 0}, "on_each_pair's_order": {"agree": 1, "disagree": 0}, "mean_difference": -0.215, "mean_absolute_difference_as_percent_of_the_mean_size": 23.1, "mean_absolute_difference_in_changes_between_members_as_percent_of_their_mean_size": 13.2}, "RPBE against r²SCAN+rVV10": {"on_each_member's_sign": {"agree": 2, "disagree": 0}, "on_each_pair's_order": {"agree": 1, "disagree": 0}, "mean_difference": -0.13, "mean_absolute_difference_as_percent_of_the_mean_size": 14.0, "mean_absolute_difference_in_changes_between_members_as_percent_of_their_mean_size": 11.8}, "TASK against r²SCAN+rVV10": {"on_each_member's_sign": {"agree": 2, "disagree": 0}, "on_each_pair's_order": {"agree": 1, "disagree": 0}, "mean_difference": 0.23, "mean_absolute_difference_as_percent_of_the_mean_size": 24.7, "mean_absolute_difference_in_changes_between_members_as_percent_of_their_mean_size": 17.6}}}, {"quantity": "the upward polarisation in the film's middle, as a share of the bulk's at the same strain, after relaxing from the upward state", "methods_and_checks": ["Each is a shorted, periodic stack at 0 K, relaxed in r²SCAN+rVV10 in VASP from one domain, with interfaces that the learned potential PET-MAD proposed. The other methods are single points on that structure. The electrodes are strained onto the film, by amounts and in cells that can differ between members. An alloy is one ordered arrangement. A stack with an electrode of pure Fe, Co or Ni has collinear spin, and any other has no spin, even if it's magnetic. The barriers' changes on switching also miss our mark. Eight are a mean of 0.7 eV (130%) from measured ones, which is worse than guessing no change. SrRuO₃'s screening length on BaTiO₃ is 2.1 and 3.4 times two measured ones. An electrode twice as thick moved two stacks' changes by 0.05 eV (14 and 10%). Faces of nearly the same energy can have very different barriers, and the search can miss a lower one. Between HfO₂, Hf₀.₅Zr₀.₅O₂ and ZrO₂ on one electrode, beyond the usual shift between those films, 30% of the barriers differed by over 0.25 eV (14% of their mean), and the worst by 2.5 eV, which can reverse the change on switching. So such a difference may come from the face that was found, and not from the film or electrode."], "members": [{"member": "BaTiO₃", "note": "Its cell has 16 Å², with an electrode strained by up to 1%.", "r²SCAN+rVV10": 1.14}, {"member": "PbTiO₃", "note": "Its cell has 15 Å², with an electrode strained by up to 1%.", "r²SCAN+rVV10": 0.96}]}, {"quantity": "the top electrode's electron barrier with the polarisation pointing away from it, less that with it pointing towards it, in eV", "methods_and_checks": ["Each is a shorted, periodic stack at 0 K, relaxed in r²SCAN+rVV10 in VASP from one domain, with interfaces that the learned potential PET-MAD proposed. The other methods are single points on that structure. The electrodes are strained onto the film, by amounts and in cells that can differ between members. An alloy is one ordered arrangement. A stack with an electrode of pure Fe, Co or Ni has collinear spin, and any other has no spin, even if it's magnetic. A barrier is the distance from the Fermi level to the film's band edge, extrapolated to its outermost cations along the straight line of the electrostatic potential at its middle's atoms, whose slope is the field. In a polar (001) fluorite that line is fitted with a tail from each face, which falls to 31% a plane, so its field is the one that the middle would have without the faces' distortions. A cubic electrode on a perovskite starts from one registry in both polarities, and otherwise each polarity has its own lowest interfaces. A change in their bonding can outweigh the imperfect screening, and reverse the sign. The barriers' changes on switching also miss our mark. Eight are a mean of 0.7 eV (130%) from measured ones, which is worse than guessing no change. SrRuO₃'s screening length on BaTiO₃ is 2.1 and 3.4 times two measured ones. An electrode twice as thick moved two stacks' changes by 0.05 eV (14 and 10%). Faces of nearly the same energy can have very different barriers, and the search can miss a lower one. Between HfO₂, Hf₀.₅Zr₀.₅O₂ and ZrO₂ on one electrode, beyond the usual shift between those films, 30% of the barriers differed by over 0.25 eV (14% of their mean), and the worst by 2.5 eV, which can reverse the change on switching. So such a difference may come from the face that was found, and not from the film or electrode."], "members": [{"member": "BaTiO₃", "note": "Its cell has 16 Å², with an electrode strained by up to 1%.", "r²SCAN+rVV10": -0.43, "PBEsol": -0.38, "LDA": -0.34, "RPBE": -0.38, "TASK": -0.48}, {"member": "PbTiO₃", "note": "Its cell has 15 Å², with an electrode strained by up to 1%.", "r²SCAN+rVV10": 0.35, "PBEsol": 0.32, "LDA": 0.34, "RPBE": 0.35, "TASK": 0.44}], "agreement": {"margin": 0.05, "all methods": {"on_each_member's_sign": {"agree": 2, "disagree": 0}, "on_each_pair's_order": {"agree": 1, "disagree": 0}}, "PBEsol against r²SCAN+rVV10": {"on_each_member's_sign": {"agree": 2, "disagree": 0}, "on_each_pair's_order": {"agree": 1, "disagree": 0}, "mean_difference": 0.01, "mean_absolute_difference_as_percent_of_the_mean_size": 10.3, "mean_absolute_difference_in_changes_between_members_as_percent_of_their_mean_size": 10.3}, "LDA against r²SCAN+rVV10": {"on_each_member's_sign": {"agree": 2, "disagree": 0}, "on_each_pair's_order": {"agree": 1, "disagree": 0}, "mean_difference": 0.04, "mean_absolute_difference_as_percent_of_the_mean_size": 12.8, "mean_absolute_difference_in_changes_between_members_as_percent_of_their_mean_size": 12.8}, "RPBE against r²SCAN+rVV10": {"on_each_member's_sign": {"agree": 2, "disagree": 0}, "on_each_pair's_order": {"agree": 1, "disagree": 0}, "mean_difference": 0.025, "mean_absolute_difference_as_percent_of_the_mean_size": 6.4, "mean_absolute_difference_in_changes_between_members_as_percent_of_their_mean_size": 6.4}, "TASK against r²SCAN+rVV10": {"on_each_member's_sign": {"agree": 2, "disagree": 0}, "on_each_pair's_order": {"agree": 1, "disagree": 0}, "mean_difference": 0.02, "mean_absolute_difference_as_percent_of_the_mean_size": 17.9, "mean_absolute_difference_in_changes_between_members_as_percent_of_their_mean_size": 17.9}}}, {"quantity": "the top electrode's effective screening length, in Å", "methods_and_checks": ["Each is a shorted, periodic stack at 0 K, relaxed in r²SCAN+rVV10 in VASP from one domain, with interfaces that the learned potential PET-MAD proposed. The other methods are single points on that structure. The electrodes are strained onto the film, by amounts and in cells that can differ between members. An alloy is one ordered arrangement. A stack with an electrode of pure Fe, Co or Ni has collinear spin, and any other has no spin, even if it's magnetic. A barrier is the distance from the Fermi level to the film's band edge, extrapolated to its outermost cations along the straight line of the electrostatic potential at its middle's atoms, whose slope is the field. In a polar (001) fluorite that line is fitted with a tail from each face, which falls to 31% a plane, so its field is the one that the middle would have without the faces' distortions. The effective screening length is ε₀ times the barrier's change on switching, over the displacement field's. A cubic electrode on a perovskite starts from one registry in both polarities, and otherwise each polarity has its own lowest interfaces. A change in their bonding can outweigh the imperfect screening, and reverse the sign. The barriers' changes on switching also miss our mark. Eight are a mean of 0.7 eV (130%) from measured ones, which is worse than guessing no change. SrRuO₃'s screening length on BaTiO₃ is 2.1 and 3.4 times two measured ones. An electrode twice as thick moved two stacks' changes by 0.05 eV (14 and 10%). Faces of nearly the same energy can have very different barriers, and the search can miss a lower one. Between HfO₂, Hf₀.₅Zr₀.₅O₂ and ZrO₂ on one electrode, beyond the usual shift between those films, 30% of the barriers differed by over 0.25 eV (14% of their mean), and the worst by 2.5 eV, which can reverse the change on switching. So such a difference may come from the face that was found, and not from the film or electrode."], "members": [{"member": "BaTiO₃", "note": "Its cell has 16 Å², with an electrode strained by up to 1%.", "r²SCAN+rVV10": -0.048}, {"member": "PbTiO₃", "note": "Its cell has 15 Å², with an electrode strained by up to 1%.", "r²SCAN+rVV10": 0.018}]}, {"quantity": "the field along the polarisation, in MV/cm", "methods_and_checks": ["Each is a shorted, periodic stack at 0 K, relaxed in r²SCAN+rVV10 in VASP from one domain, with interfaces that the learned potential PET-MAD proposed. The other methods are single points on that structure. The electrodes are strained onto the film, by amounts and in cells that can differ between members. An alloy is one ordered arrangement. A stack with an electrode of pure Fe, Co or Ni has collinear spin, and any other has no spin, even if it's magnetic. A barrier is the distance from the Fermi level to the film's band edge, extrapolated to its outermost cations along the straight line of the electrostatic potential at its middle's atoms, whose slope is the field. In a polar (001) fluorite that line is fitted with a tail from each face, which falls to 31% a plane, so its field is the one that the middle would have without the faces' distortions. A cubic electrode on a perovskite starts from one registry in both polarities, and otherwise each polarity has its own lowest interfaces. A change in their bonding can outweigh the imperfect screening, and reverse the sign. The barriers' changes on switching also miss our mark. Eight are a mean of 0.7 eV (130%) from measured ones, which is worse than guessing no change. SrRuO₃'s screening length on BaTiO₃ is 2.1 and 3.4 times two measured ones. An electrode twice as thick moved two stacks' changes by 0.05 eV (14 and 10%). Faces of nearly the same energy can have very different barriers, and the search can miss a lower one. Between HfO₂, Hf₀.₅Zr₀.₅O₂ and ZrO₂ on one electrode, beyond the usual shift between those films, 30% of the barriers differed by over 0.25 eV (14% of their mean), and the worst by 2.5 eV, which can reverse the change on switching. So such a difference may come from the face that was found, and not from the film or electrode."], "members": [{"member": "BaTiO₃", "note": "Its cell has 16 Å², with an electrode strained by up to 1%.", "r²SCAN+rVV10": 1.77, "PBEsol": 1.54, "LDA": 1.38, "RPBE": 1.54, "TASK": 1.96}, {"member": "PbTiO₃", "note": "Its cell has 15 Å², with an electrode strained by up to 1%.", "r²SCAN+rVV10": -1.38, "PBEsol": -1.27, "LDA": -1.37, "RPBE": -1.39, "TASK": -1.77}], "agreement": {"margin": 0.3, "all methods": {"on_each_member's_sign": {"agree": 2, "disagree": 0}, "on_each_pair's_order": {"agree": 1, "disagree": 0}}, "PBEsol against r²SCAN+rVV10": {"on_each_member's_sign": {"agree": 2, "disagree": 0}, "on_each_pair's_order": {"agree": 1, "disagree": 0}, "mean_difference": -0.06, "mean_absolute_difference_as_percent_of_the_mean_size": 10.8, "mean_absolute_difference_in_changes_between_members_as_percent_of_their_mean_size": 10.8}, "LDA against r²SCAN+rVV10": {"on_each_member's_sign": {"agree": 2, "disagree": 0}, "on_each_pair's_order": {"agree": 1, "disagree": 0}, "mean_difference": -0.19, "mean_absolute_difference_as_percent_of_the_mean_size": 12.7, "mean_absolute_difference_in_changes_between_members_as_percent_of_their_mean_size": 12.7}, "RPBE against r²SCAN+rVV10": {"on_each_member's_sign": {"agree": 2, "disagree": 0}, "on_each_pair's_order": {"agree": 1, "disagree": 0}, "mean_difference": -0.12, "mean_absolute_difference_as_percent_of_the_mean_size": 7.6, "mean_absolute_difference_in_changes_between_members_as_percent_of_their_mean_size": 7.0}, "TASK against r²SCAN+rVV10": {"on_each_member's_sign": {"agree": 2, "disagree": 0}, "on_each_pair's_order": {"agree": 1, "disagree": 0}, "mean_difference": -0.1, "mean_absolute_difference_as_percent_of_the_mean_size": 18.4, "mean_absolute_difference_in_changes_between_members_as_percent_of_their_mean_size": 18.4}}}]}